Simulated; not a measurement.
{"formula": "Mg2Pt5Au", "space_group": "Pbam", "property": "relaxed structure and formation energy", "method": {"name": "r²SCAN", "program": "our DFT code", "known_error": "On alloys and other crystals with few anions or none in our tests, it missed measured formation enthalpies by 0.05 eV per atom and volumes by 1.5% on average. Its competing phases and elements may have used any of our builds. Put on one zero, their energies agreed within 0.13 meV per atom in nine of ten, but about one magnetic run in fifty ended in another state."}, "notes": ["A learned potential took the relaxation's first steps, and DFT finished it. No distortion of lower symmetry was looked for, except any that an order of spins or orbitals brings, so the crystal may be unstable against one.", "The values with spin–orbit coupling rest on a further run, with no atom moved. All the others leave it out. In our tests on six compounds, our DFT code and VASP differed by 0.01 eV per atom on average in the coupling's effect on the formation energy.", "The hull is built from a list of measured and predicted phases of these elements, in the same method. Most of those were relaxed by a learned potential and then loosely by DFT, which in a few left the potential's cell as it was.", "In our tests the cohesive energies of 22 transition metals missed by 0.4 eV per atom on average, and a compound carries its elements' errors in proportion.", "The states at the Fermi level are averaged over about 0.1 eV.", "A label such as Pt1 counts that element's sites, in the structure's order.", "The formation energy is relative to hcp Mg, fcc Pt and fcc Au.", "Our list of phases has no other structure of this formula, so none was compared."], "values": {"formation_energy_eV_per_atom": -0.58, "energy_above_hull_meV_per_atom": 21, "cohesive_energy_eV_per_atom": 4.99, "band_gap_eV": 0.0, "states_at_fermi_level_per_eV_per_atom": 0.79, "unenhanced_sommerfeld_coefficient_mJ_per_K2_per_mol_of_atoms": 1.85, "density_g_per_cm3": 16.38, "volume_Å3_per_atom": 15.47, "magnetic_order": "none", "formation_energy_with_spin_orbit_eV_per_atom": -0.56, "band_gap_with_spin_orbit_eV": 0.0, "states_at_fermi_level_with_spin_orbit_per_eV_per_atom": 0.83, "dimensions_of_bonding": 3, "is_polar": false, "nearest_neighbours_Å": {"Mg–Pt": 2.75, "Pt–Pt": 2.78, "Pt–Au": 2.79}, "neighbours": {"Mg": "10 Pt at 2.75 to 2.84 Å and 2 Au at 2.80 Å [cuboctahedron]", "Pt1": "6 Pt (2 at 2.78 and 4 at 2.80 Å), 2 Au at 2.79 Å and 4 Mg at 2.80 Å [cuboctahedron]", "Pt2": "4 Mg at 2.75 to 2.84 Å, 6 Pt (2 at 2.78, 2 at 2.79 and 2 at 2.80 Å) and 2 Au at 2.83 Å [cuboctahedron]", "Pt3": "4 Mg (2 at 2.77 and 2 at 2.82 Å), 7 Pt (3 at 2.78 and 4 at 2.79 Å) and 1 Au at 2.81 Å [cuboctahedron]", "Au": "8 Pt (2 at 2.79, 2 at 2.81 and 4 at 2.83 Å) and 4 Mg at 2.80 Å [cuboctahedron]"}, "shortest_distances_of_other_pairs_Å": {"Mg–Mg": 3.94, "Au–Au": 3.97}, "lowest_mixture_of_other_formulas": [{"formula": "MgPt3", "space_group": "Pm-3m", "share_of_atoms": 0.7, "formation_energy_eV_per_atom": -0.625, "structure_is_from": "the Materials Project"}, {"formula": "Mg3Pt4Au5", "space_group": "P2/m", "share_of_atoms": 0.3, "formation_energy_eV_per_atom": -0.543, "structure_is_from": "our own calculations"}], "energy_above_that_mixture_meV_per_atom": 21}, "structure": {"cell": {"a": 5.588, "b": 11.172, "c": 3.966}, "sites": [["Mg", "4g", 0.2499, 0.1256, 0], ["Pt", "2b", 0, 0, 0.5], ["Pt", "4g", 0.2556, 0.3718, 0], ["Pt", "4h", -0.0071, 0.7515, 0.5], ["Au", "2d", 0, 0.5, 0.5]], "relaxed_in": "r²SCAN", "before_relaxation": {"source": "a guess, made by putting other elements into another crystal's structure, and relaxing or resizing it with learned potentials", "space_group": "Pbam", "cell": {"a": 5.573, "b": 11.147, "c": 3.987}, "sites": [["Mg", "4g", 0.2409, 0.1261, 0], ["Pt", "2b", 0, 0, 0.5], ["Pt", "4g", 0.2446, 0.3726, 0], ["Pt", "4h", 0.007, 0.7521, 0.5], ["Au", "2d", 0, 0.5, 0.5]]}}, "notes_on_the_results": {"notes": ["The relaxed crystal is itself among the listed phases, one built by analogy with a form of Mg₂Pd₅Au.", "No lower state came from starting with parallel or opposed spins."]}, "run_times": {"relaxation_and_ground_state": ["The learned potential PET-MAD, first guess at the structure, which DFT may not use (16 atoms): 14 s on 4 vCPUs (AMD EPYC).", "Our DFT code, r²SCAN single point, 2 runs (16 atoms): 25 s (140 k-points, light settings) and 33 s (32 k-points, spin-polarised) on 4 vCPUs (Intel Xeon).", "Our DFT code, r²SCAN single point, 11 runs (16 atoms): from 8 s to 25 s (both of those: 140 k-points, spin-polarised, light settings) on 16 vCPUs, summing to 2.6 min.", "Our DFT code, r²SCAN relaxation, 2 runs (16 atoms): 27 s (180 k-points, 5 steps) and 33 s (378 k-points, 4 steps) on 16 vCPUs (Intel Xeon).", "Our DFT code, r²SCAN single point with band energies (16 atoms, 180 k-points, bands at 179 k-points): 21 s on 16 vCPUs (AMD EPYC).", "Our DFT code, r²SCAN single point with density of states (16 atoms, 108 k-points, 864-point k-mesh for the density of states): 20 s on 16 vCPUs (AMD EPYC).", "Our DFT code, r²SCAN+SOC single point with density of states (16 atoms, 108 k-points, 864-point k-mesh for the density of states): 93 s on 16 vCPUs (Intel Xeon).", "Together these used 98 vCPU-minutes."]}}